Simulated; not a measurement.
{"formula": "YIn2", "space_group": "I4_1/amd", "property": "orbital make-up of the electronic states", "method": {"name": "r²SCAN, with Löwdin's projections of the states", "program": "our DFT code", "known_error": "In our tests on 61 crystals, our DFT code and VASP agreed within 0.05 eV on a centre and 1 point on a share nine times in ten, but another choice of orbitals often changes a share by 10 to 60% of itself, and typically moves a centre by 0.1 eV, or by 0.3 for an early metal's d and 0.7 for a metal's p."}, "notes": ["Our DFT code projects the states on free atoms' orbitals, made orthogonal by Löwdin's method, and our own script averages over energy, so counts and shares are approximate.", "A shell's centre is the mean energy of the middle 80% of its filled states, over all its element's atoms, and its marks are the means around their 10% and 90% points. Its count includes its share of the bonds, so a formally empty shell has one too.", "Energies are from the Fermi level, and states are counted down to −17 eV. A shell may have gaps between its marks, so its centre is a mean and needn't be a level. Weight in a distant band can pull a mark far out, and the centre too.", "Densities of states are of both spins, and are converged to about 5%, except beside narrow peaks and in dips. Those at the Fermi level are averaged over about 0.1 eV, so beside a steep edge they take in its tail.", "The rest of the states lies in shells that aren't named, such as most elements' outer s, or in no orbital, as between the atoms. Most metals' empty p shells aren't projected on, so their neighbours' counts and shares take in part of that weight.", "The d shell of Y is wide enough to take in part of the neighbours' states, so its weight in the filled states and at the Fermi level can be too high.", "These states are calculated without spin–orbit coupling, which would split In 5p."], "caution": "The crystal's structure or ground state is in some doubt; see the notes after the results.", "values": {"filled_shells": {"Y 4d": {"electrons_per_atom": 2.2, "centre_eV": -1.74, "lower_mark_eV": -5.4, "upper_mark_eV": -0.2}, "In 5s": {"electrons_per_atom": 1.1, "centre_eV": -5.35, "lower_mark_eV": -7.9, "upper_mark_eV": -2.1}, "In 5p": {"electrons_per_atom": 2.0, "centre_eV": -2.5, "lower_mark_eV": -6.5, "upper_mark_eV": -0.5}}, "states_at_the_fermi_level_per_eV_per_atom": 0.58, "mean_states_per_eV_per_atom_in_ranges_from_the_fermi_level": {"−1.5 to 0 eV": 0.68, "−0.3 to 0 eV": 0.74, "0 to 0.3 eV": 0.44, "0 to 1.5 eV": 0.39}, "shares_at_the_fermi_level_percent": {"Y 4d": 52, "In 5p": 40, "In 5s": 5, "the rest": 3}, "states_at_the_fermi_level_per_eV_per_atom_of_its_element": {"Y 4d": 0.9, "In 5s": 0.044, "In 5p": 0.34}}, "structure": {"origin_choice": 2, "cell": {"a": 4.591, "c": 28.943}, "sites": [["Y", "8e", 0, 0.25, 0.2983], ["In", "8e", 0, 0.25, 0.1235], ["In", "8e", 0, 0.25, 0.7866]], "relaxed_in": "r²SCAN", "starting_structure": "a calculated one, made by putting other elements into a structure from the Materials Project or the Crystallography Open Database and relaxing it with the learned potential PET-OMat"}, "ground_state": {"method": "r²SCAN", "program": "our DFT code", "energy_above_hull_meV_per_atom": 26, "magnetic_order": "none"}, "notes_on_the_results": {"notes": ["Within 1.5 eV of the Fermi level the density of states, per eV and atom and averaged over about 0.1 eV, is highest (0.79) at −0.20 eV. It stays above half of that from −2.12 to +0.33 eV, which reaches beyond those 1.5 eV. Within 1.5 eV of the Fermi level it is lowest (0.27) at +1.05 eV.", "The remaining notes are on the crystal's structure and ground state.", "Another structure of this formula, one built by analogy with a form of LuIn₂, in space group Cmmm, lies 9 meV per atom below the crystal."]}, "run_times": {"this_property": ["Our DFT code, r²SCAN single point with density of states (12 atoms, 8×8×8 k-mesh, 15×15×15 k-mesh for the density of states): 55 s on 16 vCPUs (AMD EPYC)."]}}